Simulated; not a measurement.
{"formula": "La4IrAg3", "space_group": "P4/mmm", "property": "optical response and colour of a metal", "method": {"name": "r²SCAN", "program": "dft", "known_error": "In our tests on 21 metals, its reflectance near 633 nm missed the measured one by 4 percentage points in the median, but by 19 to 28 in copper, TiN and AuAl₂, and in an earlier test by 38 in VN."}, "notes": ["The spectrum is that of independent particles, without local fields or spin–orbit coupling. The free electrons' damping isn't calculated, but taken as 0.1 eV. The transitions between bands are smeared by 0.1 eV, and their lifetimes, which would smooth peaks and dips, are left out.", "A reflectance is a flat surface's at normal incidence, and the colour is that of its mirror reflection in daylight. They and ε are means over polarisations. The film is free-standing and has that mean ε, and the sunlight is AM1.5G. The sphere is far smaller than the wavelength, and a value for a range is a mean over photon energy. The dip is the lowest clear local minimum from 390 to 750 nm, and its place is only rough.", "r²SCAN puts the filled d bands of Ag too high, so any transitions from them begin too low, in a true metal by some tenths of an eV. r²SCAN misplaces the f levels of La, so the transitions from or to them are unreliable.", "The lowest plasmon is taken as the first energy at which ε₁ rises through zero with an ε₂ under 2, or under 5 if that zero is sharp. The strongest peak of energy loss can lie far higher. Over 8 eV ε₁ often grazes zero, so the plasmon can be many eV wide, and another zero could have counted. Its energy hasn't been tested against measurement."], "values": {"unscreened_plasma_energy_of_free_electrons_eV": 4.01, "least_unscreened_plasma_energy_over_polarisations_eV": 3.64, "polarisation_of_plasmon_and_onset": "across c", "lowest_plasmon_eV": 10.84, "interband_onset_eV": null, "reflectance_percent": {"450 nm": 47, "550 nm": 51, "633 nm": 43, "650 nm": 43}, "permittivity_at_633_nm": {"ε1": 1.7, "ε2": 12}, "dip_in_reflectance": {"wavelength_nm": 630, "reflectance_percent": 43}, "interband_ε2": {"0.5 eV": 87, "0.75 eV": 43, "1 eV": 22, "1.25 eV": 15, "1.5 eV": 12, "2 eV": 12, "3 eV": 9.9, "5 eV": 6.6}, "colour_CIELAB": {"L*": 75, "a*": -6, "b*": 2, "C*": 6}, "sunlight_absorbed_by_an_opaque_piece_percent": 42, "daylight_through_a_10_nm_film_percent": 31, "width_of_hyperbolic_range_eV": 0.0, "absorption_of_a_small_sphere_in_water_um2_per_um3": {"400 to 700 nm": 21, "700 to 1350 nm": 8.5}, "mean_interband_ε2_from_800_to_2500_nm": 31}, "structure": {"cell": {"a": 3.711, "c": 15.371}, "sites": [["La", "2g", 0, 0, 0.1083], ["La", "2g", 0, 0, 0.3708], ["Ir", "1c", 0.5, 0.5, 0], ["Ag", "1d", 0.5, 0.5, 0.5], ["Ag", "2h", 0.5, 0.5, 0.2454]], "relaxed_in": "r²SCAN", "starting_structure": "a calculated one from the Alexandria database"}, "ground_state": {"method": "r²SCAN", "program": "dft", "energy_above_hull_meV_per_atom": 65, "magnetic_order": "none"}, "notes_on_the_results": {"notes": ["The free electrons' plasma energy is 4.01 eV (4.2 across c and 3.6 along c). The plasmon is given for light polarised across c, where the crystal conducts best. That polarisation's ε₁ first rises through zero at 1.92 eV, but with an ε₂ of 12 that is too damped to count as a plasmon. The lowest zero that is sharp, or has little loss, is the plasmon at 10.84 eV.", "Up to 8 eV, the mean ε₂ of the transitions between bands has local peaks of 16 at 2.2 eV and 7.9 at 5.4 eV. For light polarised across c, the ε₂ of the transitions between bands is already over 1 at 0.3 eV, the lowest energy that is looked at, so no onset is given. A clear window, in which it stays under 1 just above the plasmon, is looked for only where the plasmon lies under 5 eV.", "At 633 nm, depending on the polarisation, it reflects 45% across c and 39% along c, a contrast of 6 points.", "Between 0.5 and 5 eV, a small sphere of it in water absorbs with its most prominent peak at 1.80 eV, where its cross-section for each volume is 17 μm² per μm³ and ε is −2.2 + 11i for the polarisation that absorbs most. By 5 eV that cross-section has risen further, to 62. The sphere's plasmon needs ε₁ near −3.5 and a small ε₂.", "From 2.15 eV to 2.44 eV, ε₁ is negative for one polarisation and positive for another, and that is the widest of several such stretches. But to count as hyperbolic it has to be larger in size than ε₂ in both, and no such range is 0.05 eV wide. Within that stretch it comes nearest at 2.24 eV, where ε is −2.2 + 15i across c and 2.4 + 17i along c."]}, "run_times": {"this_property": ["r²SCAN single point with independent-particle optics (8 atoms, 288 k-points, 174 bands, k·p interpolation between the k-points): 2.0 min on 4 vCPUs (AMD EPYC)."]}}